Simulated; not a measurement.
{"formula": "Li2Sc2ZrS6", "space_group": "C2/m", "property": "spin–orbit splittings at the band edges", "method": {"name": "r²SCAN with spin–orbit coupling", "program": "dft", "known_error": "In our tests on 11 semiconductors with no atom heavier than tellurium, r²SCAN's split-off energies were typically 5% under the measured ones (in Carrier and Wei, arXiv:cond-mat/0403409), while its gaps are usually too narrow, and its spin splittings have had only one test against measurement (Sakano et al., arXiv:1205.3005)."}, "notes": ["The bands, and so the gap, were made self-consistent with spin–orbit coupling, with no atom moved.", "The crystal has an inversion, which with time reversal keeps every level twofold, so no band's spins are split.", "Coordinates of k are in the reciprocal axes of the conventional cell.", "The remaining notes are on the crystal's structure and ground state.", "The gap in r²SCAN is typically 20 to 30% too narrow, by our tests."], "structure": {"cell": {"a": 6.408, "b": 11.059, "c": 6.483, "beta": 109.14}, "sites": [["Li", "4g", 0, 0.167, 0], ["Sc", "4h", 0, 0.334, 0.5], ["Zr", "2c", 0, 0, 0.5], ["S", "4i", 0.2502, 0, 0.2634], ["S", "8j", 0.2421, 0.1673, 0.7363]], "relaxed_in": "r²SCAN", "starting_structure": "a calculated one from the Alexandria database"}, "values": {"r²SCAN_gap_without_the_coupling_eV": 1.65, "r²SCAN_gap_with_the_coupling_eV": 1.62, "valence_top_at": "Γ", "conduction_bottom_at": "zone-boundary point k = (0.5, 0.5, −0.5)", "valence_split_off_energy_eV": 0.1, "valence_spin_splitting_meV": 0, "valence_spin_splitting_coefficient_α_eV_Å": 0, "conduction_spin_splitting_meV": 0, "conduction_spin_splitting_coefficient_α_eV_Å": 0}, "ground_state": {"method": "r²SCAN", "program": "dft", "energy_above_hull_meV_per_atom": 9, "magnetic_order": "none"}, "notes_on_the_results": {"notes": ["Without the coupling, the valence edge at Γ has three levels within 116 meV. With it, the second pair of levels there lies 49 meV lower than the first, and the third 172 meV lower. That fits one threefold level which the crystal field has split, with a split-off energy of 102 meV, though the levels' orbitals weren't examined.", "Without the coupling, the conduction edge isn't a threefold level that lies clear of the other bands, so it gets no split-off energy."]}, "run_times": {"this_property": ["r²SCAN+SOC single point with band energies (11 atoms, 36 k-points, with a search for the band edges over many further k-points): 17 s on 16 vCPUs (Intel Xeon)."]}}